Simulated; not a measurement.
{"material": "amorphous Ti₆₃Hf₃₇ oxide", "nominal_atomic_percent": {"Hf": 12.33, "O": 66.67, "Ti": 21.0}, "how_its_cells_were_made": "The learned potential PET-MAD-S 1.6 cooled 6 melts of about 100 atoms (starting temperature 3300 to 4300 K) at 73 to 94 K/ps, with its pressure corrected to DFT's, to 45% of their starting temperature, and then to 300 K in a few ps. VASP, in r²SCAN+rVV10 without spin, then relaxed each glass's atoms and volume at 0 K. Springs kept the hot anions from pairing. So fast a quench leaves more disorder than a real glass has, and the composition may really crystallise or unmix.", "cell": "Number 2 of 6. One cell's values scatter about the glass's.", "atoms_in_the_cell": {"Hf": 13, "O": 68, "Ti": 21}, "structure": {"method": "A learned potential's quench, last relaxed in r²SCAN+rVV10 by our DFT code.", "cubic_cell_side_angstrom": 10.642, "positions_angstrom": {"Hf": [[6.18, 4.66, 0.7], [0.22, 6.21, 1.22], [7.67, 9.52, 8.43], [5.12, 0.51, 7.11], [7.33, 4.18, 6.15], [1.52, 10.2, 3.73], [3.31, 7.5, 1.57], [5.82, 5.61, 3.58], [10.48, 4.87, 7.27], [9.6, 1.84, 7.17], [4.11, 5.34, 6.43], [6.23, 8.54, 5.57], [3.54, 9.98, 9.55]], "O": [[6.78, 7.78, 7.44], [0.76, 0.94, 7.74], [2.2, 3.21, 9.03], [4.56, 8.95, 2.14], [1.17, 3.4, 3.38], [3.99, 0.64, 0.33], [0.78, 0.66, 2.04], [0.71, 7.83, 0.08], [9.25, 5.81, 10.6], [2.15, 8.63, 8.17], [3.19, 0.55, 7.86], [7.27, 2.41, 4.37], [8.17, 8.24, 4.9], [2.4, 8.42, 4.4], [4.62, 6.07, 2.04], [9.85, 2.07, 0.33], [2.09, 1.28, 4.69], [5.96, 2.54, 0.32], [0.83, 6.05, 8.43], [4.17, 4.02, 0.39], [9.53, 9.77, 0.57], [6.34, 9.68, 3.92], [8.09, 3.8, 1.24], [6.89, 10.23, 6.67], [8.55, 5.53, 7.37], [6.1, 3.78, 2.63], [0.44, 4.18, 0.7], [9.58, 2.59, 3.02], [3.09, 5.19, 4.52], [1.37, 10.29, 9.88], [9.36, 0.43, 5.84], [5.23, 6.82, 5.15], [5.12, 2.21, 8.25], [10.46, 7.3, 4.7], [2.03, 9.19, 1.99], [3.77, 2.92, 3.22], [2.24, 5.91, 0.21], [7.0, 8.95, 1.07], [5.34, 1.18, 2.57], [1.71, 6.59, 2.64], [7.75, 0.86, 1.74], [3.48, 8.1, 10.29], [3.18, 3.45, 6.42], [5.48, 4.14, 5.15], [7.23, 0.68, 9.61], [5.35, 9.84, 8.76], [7.59, 2.49, 7.42], [2.32, 2.54, 1.1], [9.92, 5.32, 3.01], [8.15, 7.88, 9.5], [7.74, 5.53, 4.58], [2.6, 6.85, 6.28], [9.35, 0.21, 8.73], [4.72, 1.46, 5.41], [7.14, 6.25, 2.1], [1.02, 9.61, 6.12], [0.63, 5.12, 5.35], [7.36, 4.13, 9.57], [9.59, 8.86, 7.39], [9.84, 3.49, 8.67], [4.37, 9.37, 6.16], [9.26, 3.53, 5.76], [6.01, 5.23, 7.39], [10.33, 9.73, 3.79], [0.72, 3.0, 6.71], [9.37, 7.53, 2.01], [3.58, 5.87, 8.37], [6.41, 6.37, 10.24]], "Ti": [[6.6, 2.4, 9.15], [9.24, 4.01, 10.37], [2.33, 6.86, 9.12], [7.82, 7.44, 0.71], [7.79, 2.49, 2.54], [2.39, 4.03, 10.64], [2.67, 8.67, 6.26], [8.74, 0.62, 0.14], [0.71, 9.53, 0.72], [10.23, 3.99, 4.18], [2.21, 2.23, 7.56], [8.98, 6.89, 3.76], [4.32, 2.14, 1.24], [9.69, 9.32, 5.45], [0.52, 2.37, 1.77], [5.97, 10.0, 2.26], [7.19, 6.33, 8.48], [1.74, 6.5, 4.51], [2.59, 3.02, 4.55], [0.44, 9.84, 8.06], [5.44, 2.38, 4.11]]}}, "density": {"method": "The volume that VASP's r²SCAN+rVV10 gave after the learned potential's quench.", "known_error": "It was 4% from the measured density (root mean square) in 45 oxide glasses and dense films.", "g_per_cm3": 6.08}, "thermal_conductivity": {"method": "Calculated by the harmonic theory of Allen and Feldman, in r²SCAN+rVV10 without spin, by our plane-wave PAW DFT code. That relaxed the cell's atoms again at its volume, to 0.003 eV/Å, and found its force constants by perturbation theory, at 500 eV and Γ. They were interpolated to 4×4×4 wavevectors, with the long-ranged forces of the Born charges. A mode's diffusivity sums its couplings to the others by the heat flux, and we gave that sum's delta function a Gaussian's standard deviation of 1.2 meV, which is four spacings of the lower half of the modes. The modes have Bose–Einstein statistics, and the structure is frozen at every temperature. Anharmonicity, the long free paths of sound waves, any electrons' heat and a film's interfaces are left out.", "known_error": "It usually reads low, and it failed its check on films. For about 55 bulk oxide glasses at room temperature, it gave a median 0.8 of the measured value, and 0.65 to 1.1 for eight in ten. About a quarter of those were measured as diffusivities, which we multiplied by our own heat capacities. For 19 oxide and nitride films the median was 0.8 too, but that range was 0.5 to 1.6, and it predicted the changes between one laboratory's films no better than assuming none. In–Zn and In–Ga–Zn oxides read 0.45 to 0.75, and no oxide of Hf or Zr could be checked. Other temperatures are nearly unchecked, and the cold values can be much lower still, as Si₃N₄'s was at 100 K.", "at_300_k_w_per_m_k": 0.938, "along_x_y_and_z_at_300_k_w_per_m_k": [0.93, 0.93, 0.955], "by_temperature_w_per_m_k": {"100 K": 0.407, "150 K": 0.598, "200 K": 0.746, "250 K": 0.857, "300 K": 0.938, "400 K": 1.04, "500 K": 1.1, "600 K": 1.14}}, "dielectric_response": {"method": "Perturbation theory in r²SCAN+rVV10 by our DFT code, on a shifted 2×2×2 mesh, with the ions' part from the harmonic modes at Γ. One soft mode can dominate that part in a cell.", "known_error": "These weren't themselves checked against measurements. In 356 oxide cells both constants were a median 2% above those of a method in VASP, whose static constant erred by about 25% against measured oxides. That one was 1.6 to 1.8 times too high for five of nine films with much La or Zr, and only 0.4 to 0.6 of the four highest measured constants, those of Nb₂O₅, SrTa₂O₆, LaLuO₃ and a bismuth borate.", "electronic_dielectric_constant": 5.03, "static_dielectric_constant": 22.9, "mean_born_charges_e": {"Hf": 5.35, "O": -2.57, "Ti": 5.0}}, "run_times": ["r²SCAN+rVV10 relaxation, perturbation theory with a field and Allen–Feldman sums in our DFT code (102 atoms): 754 s on 16 vCPUs (AMD EPYC)."]}